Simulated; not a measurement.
{"formula": "CoTiO3", "space_group": "R-3", "property": "the optical frequencies, with the atoms that move in each", "method": {"name": "lattice dynamics at Γ, starting from the crystal as relaxed in r²SCAN+D4", "program": "our DFT code", "run_in": "r²SCAN+D4", "as_run": ["Our DFT code calculated the vibrations at Γ from displacements in r²SCAN+D4, for the relaxed crystal, in its magnetic order."], "in_general": "The harmonic frequencies at the zone centre of the primitive cell are calculated in the ground state's own method and magnetic order, for a metal or an insulator. They leave out the longitudinal shift, anharmonicity and the rest of the zone, so they can't show that a crystal is stable. Against 15 or more crystals' measurements, r²SCAN's and HSE06's highest frequency was typically 2 or 3% off, more if soft. Our DFT code gives the force constants, or VASP the forces on displaced atoms, from which our own scripts take them. The scripts impose the crystal's symmetry and the acoustic sum rule, and find the modes."}, "notes": ["Our DFT code calculated the vibrations at Γ from displacements in r²SCAN+D4, for the relaxed crystal, in its magnetic order."], "values": {"lowest_optical_vibration_at_Γ_in_cm⁻¹": 168, "highest_vibration_at_Γ_without_the_longitudinal_shift_in_cm⁻¹": 683}, "structure": {"cell": {"a": 5.043, "c": 13.792}, "sites": [["Co", "6c", 0, 0, 0.1443], ["Ti", "6c", 0, 0, 0.3553], ["O", "18f", 0.0188, 0.3696, 0.9202]], "relaxed_in": "r²SCAN+D4", "starting_structure": "a measured one from the Crystallography Open Database"}, "notes_on_the_results": {"notes": ["Optical vibrations at Γ in cm⁻¹, each with the element that has the largest share of its kinetic energy: 168 (88% Co), 209 (×2, 88% Co), 231 (×2, 44% Co), 240 (51% Co), 243 (87% Ti), 273 (×2, 94% O), 301 (×2, 74% O), 330 (×2, 52% Ti), 378 (56% O), 388 (99% O), 420 (×2, 93% O), 464 (×2, 69% O), 478 (99% O), 487 (72% O), 515 (×2, 87% O), 609 (×2, 88% O), 674 (95% O), 683 (99% O). In a polar crystal these are the transverse frequencies.", "Each element's frequency in cm⁻¹, if one of its atoms moved in every primitive cell, all in step, with the other atoms held, as a root mean square over sites and directions: Co 213, Ti 336 and O 452. The root mean square of all the frequencies at Γ, with the three acoustic ones as zero, is 393 cm⁻¹."]}, "run_times": {"this_calculation": ["Our DFT code, r²SCAN+D4 finite-difference Γ-point phonons with their ground state (20 atoms, 108 k-points, spin-polarised): 16 min on 16 vCPUs (AMD EPYC)."]}}